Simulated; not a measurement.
{"series": "Knocking Mo, kicked with one shared ligand, off bare Mo(100), along the normal, after a modification (added S)", "what_changes": "the coverage, and with it the site", "about": "These values are gathered from the members' own records, and the series may have further members that aren't given here. A pair of members is compared in the methods that have both. The methods disagree on it if two put it in opposite orders, each by more than any stated margin, and it's otherwise too close to tell if one is within that margin. Signs are counted likewise. A percentage is null where the mean size is within the margin. Agreement between methods doesn't show that they're right.", "quantities": [{"quantity": "the least kick that takes it off, in eV", "methods_and_checks": ["Molecular dynamics in r²SCAN in VASP, on few k-points, with each threshold found to within 3%. Where surfaces are compared, each has one site, chosen for its few bonds to the host, and beside a foreign atom if any is. It needn't be the easiest site. A group's atoms all get the same velocity, and the threshold for a recoil of just one of them could be quite different. A sample was searched again in other functionals. Three thresholds in r²SCAN were checked against electron-beam damage. A threshold's largest part is the energy to free an atom, which was checked by 24 elements' cohesive energies, without zero-point or spin–orbit terms. In r²SCAN those are a mean of 0.36 eV (6%) off, and the differences between elements 0.51 eV (25%), of which 94% have the right sign. The three thresholds meet the marks that were set beforehand, but those differences miss theirs, of 20%, so a comparison between elemental solids is rough."], "members": [{"member": "1 in the cell, or 1.3 per nm²: MoS from atom 53, with 13 bonds to Mo", "note": "Mo leaves. Its own record lists doubts.", "r²SCAN": 10.1}, {"member": "4 in the cell, or 5.1 per nm²: MoS from atom 32, with 14 bonds to Mo and S", "note": "Mo leaves. After a weaker kick it comes back while moving fast sideways, and might then bounce off.", "r²SCAN": 10.6}, {"member": "6 in the cell, or 7.6 per nm²: MoS from atom 49, with 16 bonds to Mo and S", "note": "It probably has to squeeze past another atom.", "r²SCAN": 9.8}, {"member": "12 in the cell, or 15.2 per nm²: MoS from atom 32, with 12 bonds to Mo and S", "note": "It probably has to squeeze past another atom.", "r²SCAN": 10.2}]}, {"quantity": "the frozen removal energy, in eV", "methods_and_checks": ["In VASP, on few k-points. The energy to take the kicked atoms far away with every atom frozen, theirs and the slab's, as single points on the r²SCAN structure. The slab and the free atoms are each neutral, and each the lowest that a few starting spins led to. The other methods start from r²SCAN's electronic states, and only rVV10 has long-range dispersion. Nothing relaxes, so it's more than a desorption energy. It can't be measured."], "members": [{"member": "1 in the cell, or 1.3 per nm²: MoS from atom 53, with 13 bonds to Mo", "note": "Its own record lists doubts.", "r²SCAN": 10.1, "r²SCAN+rVV10": 10.64, "PBEsol": 12.15, "RPBE": 9.2}, {"member": "4 in the cell, or 5.1 per nm²: MoS from atom 32, with 14 bonds to Mo and S", "r²SCAN": 10.24, "r²SCAN+rVV10": 10.83, "PBEsol": 11.86, "RPBE": 9.22}, {"member": "6 in the cell, or 7.6 per nm²: MoS from atom 49, with 16 bonds to Mo and S", "r²SCAN": 9.18, "r²SCAN+rVV10": 9.79, "PBEsol": 11.14, "RPBE": 8.35}, {"member": "12 in the cell, or 15.2 per nm²: MoS from atom 32, with 12 bonds to Mo and S", "r²SCAN": 9.07, "r²SCAN+rVV10": 9.65, "PBEsol": 10.76, "RPBE": 8.13}], "agreement": {"margin": 0.1, "all methods": {"on_each_member's_sign": {"agree": 4, "disagree": 0}, "on_each_pair's_order": {"agree": 5, "disagree": 1}}, "r²SCAN+rVV10 against r²SCAN": {"on_each_member's_sign": {"agree": 4, "disagree": 0}, "on_each_pair's_order": {"agree": 6, "disagree": 0}, "mean_difference": 0.58, "mean_absolute_difference_as_percent_of_the_mean_size": 6.0, "mean_absolute_difference_in_changes_between_members_as_percent_of_their_mean_size": 5.0}, "PBEsol against r²SCAN": {"on_each_member's_sign": {"agree": 4, "disagree": 0}, "on_each_pair's_order": {"agree": 5, "disagree": 1}, "mean_difference": 1.83, "mean_absolute_difference_as_percent_of_the_mean_size": 19.0, "mean_absolute_difference_in_changes_between_members_as_percent_of_their_mean_size": 35.2}, "RPBE against r²SCAN": {"on_each_member's_sign": {"agree": 4, "disagree": 0}, "on_each_pair's_order": {"agree": 5, "disagree": 0, "too_close_to_tell": 1}, "mean_difference": -0.922, "mean_absolute_difference_as_percent_of_the_mean_size": 9.6, "mean_absolute_difference_in_changes_between_members_as_percent_of_their_mean_size": 13.8}}}]}